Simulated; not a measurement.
{"formula": "Bi3(TeO6)(BO3)", "space_group": "P6_3", "property": "the gap in a hybrid made for molecules, with unscreened exchange at long range", "method": {"name": "a long-range corrected hybrid, starting from the crystal as relaxed in r²SCAN", "program": "dft", "settings": {"hybrid": "CAM-B3LYP"}, "run_in": "CAM-B3LYP", "as_run": ["The DFT code calculated the crystal as relaxed in r²SCAN, with no atom moved, in CAM-B3LYP, which has 19% exact exchange at short range and 65% at long range, with parameters fitted to molecules."], "in_general": "CAM-B3LYP (Yanai et al., 2004) and LC-ωPBE (Vydrov and Scuseria, 2006) lack a crystal's screening. Spin–orbit coupling and zero-point motion are left out. Allowing for those, in our tests CAM-B3LYP's gaps were 1 to 3 eV too wide in semiconductors and main-group oxides, and LC-ωPBE's 4 to 5, reaching 5 and 7 with partly filled d shells. CAM-B3LYP was within about 1 eV in alkali halides and alkaline-earth fluorides. The DFT code gives the levels and the moments. Our own scripts find the band edges, taking levels between the k-mesh's points from a like hybrid of shorter range.", "caveats": ["Spin–orbit coupling, which is left out, may narrow this gap. In our tests on 266 insulators with bismuth, pooled over methods from PBE and r²SCAN to hybrids and G₀W₀, it took 0.45 eV off the gap in the median, and up to 1.7."]}, "notes": ["The DFT code calculated the crystal as relaxed in r²SCAN, with no atom moved, in CAM-B3LYP, which has 19% exact exchange at short range and 65% at long range, with parameters fitted to molecules."], "structure": {"cell": {"a": 8.798, "c": 5.87}, "sites": [["Bi", "6c", 0.0491, 0.3466, 0], ["B", "2a", 0, 0, 0.1851], ["Te", "2b", "1/3", "2/3", 0.5275], ["O", "6c", 0.079, 0.1799, 0.6798], ["O", "6c", 0.1249, 0.5842, 0.7161], ["O", "6c", 0.2141, 0.7538, 0.3395]], "relaxed_in": "r²SCAN", "starting_structure": "a measured one from the Crystallography Open Database"}, "values": {"band_gap_by_CAM-B3LYP_in_eV": 6.91}, "notes_on_the_results": {"notes": ["Band gap (CAM-B3LYP): 6.91 eV, indirect, from a point near k = (0, 0, 0.16) to Γ. At their nearest, the two edges' k-points lie 0.17 Å⁻¹ apart. The least direct gap is 7.02 eV, at a point near k = (0, 0, 0.1). Spin–orbit coupling, which is left out, may narrow this gap. In our tests on 266 insulators with bismuth, pooled over methods from PBE and r²SCAN to hybrids and G₀W₀, it took 0.45 eV off the gap in the median, and up to 1.7. r²SCAN's own gap is 3.33 eV, and its least direct gap is 3.43 eV. Here k is in the reciprocal axes of the conventional cell."]}, "run_times": {"this_calculation": ["CAM-B3LYP single point (28 atoms, 36 k-points): 1.9 min on 16 vCPUs (AMD EPYC).", "The DFT code, double-range-separated hybrid single point with band energies (28 atoms, 36 k-points, bands at 6 k-points): 5.7 min on 16 vCPUs (AMD EPYC).", "Together these used 2.0 vCPU-hours."]}}